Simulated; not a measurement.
{"material": "amorphous Sc₀.₇Si₀.₃O₁.₆₅ on 4H-SiC", "family": "amorphous insulators on GaN and silicon carbide", "design": {"channel": "4H-SiC", "host": "Sc", "guest": "Si", "share": 0.3, "nitrogen": 0}, "what": "one periodic stack of amorphous Sc₀.₇Si₀.₃O₁.₆₅ and 4H-SiC(0001), with two interfaces", "formula": "Sc28C120H24O78Si132", "method": "Quenched from the melt with the learned potential PET-MAD, and partly relaxed in r²SCAN with the channel's inner planes held. The barriers use this stack's line-up, HSE06 edges for the channel, and dielectric-dependent PBE0 edges for the vibrating glass. The channel is two mirrored halves, whose backs are capped with hydrogen and face each other across a gap.", "check_against_measurements": {"summary": "Barriers for holes were compared with 18 photoemission values from three groups, mostly of simple oxides on GaN. A change of insulator within one group's values was 0.63 eV off, against 1.03 eV for predicting no change, but among the metal oxides alone it was hardly better than predicting no change. Barriers for electrons failed the same check (1.6 eV off, no better than no change), and oxynitrides, the interface's own dipole and the other properties are unchecked.", "properties": {"barrier for holes": {"bar": "missed, with an error in a change of 0.63 eV, where 0.5 was allowed and predicting no change gives 1.03", "least_change_taken_as_resolved": "0.65 eV"}}, "failed": {"barrier for electrons": "an error in a change of 1.63 eV, against a bar of 0.50 and 1.60 for predicting no change"}}, "caveats": ["The hybrid's gaps of these glasses can miss those of real films by about 2 eV either way. Silica's is 9.9 eV against a measured 8.9 (Afanas'ev and Stesmans, 2000), and MgO's barriers on GaN are 2.3 eV for holes and 0.1 for electrons, against a measured 1.2 and 2.8 (Supardan and colleagues, 2019)."], "caution": "Some of these results are doubtful; see the notes after them.", "quench_ps": 13.8, "barriers_ev": {"electrons": 1.415, "holes": 2.287}, "r2scan_gap_at_one_k_point_ev": 1.312, "largest_force_left_ev_angstrom": 0.116, "structure_from_learned_potential": {"lattice_angstrom": [[9.228, 5.328, 0.0], [-9.228, 5.328, 0.0], [0.0, 0.0, 45.511]], "sites_fractional": [["Si", 0.9986, 0.4973, 0.6033], ["Si", 0.166, 0.8338, 0.6035], ["Si", 0.0002, 0.9961, 0.6022], ["Si", 0.1608, 0.3281, 0.6007], ["Si", 0.3312, 0.6626, 0.6022], ["Si", 0.3336, 0.1654, 0.6027], ["Si", 0.4936, 0.4954, 0.6028], ["Si", 0.6656, 0.8312, 0.6034], ["Si", 0.4984, 0.9948, 0.6023], ["Si", 0.6651, 0.3323, 0.6022], ["Si", 0.8318, 0.6642, 0.6045], ["Si", 0.8329, 0.1642, 0.6016], ["C", 0.1654, 0.6659, 0.5897], ["C", 0.3328, 0.9977, 0.5886], ["C", 0.1658, 0.1633, 0.5883], ["C", 0.3295, 0.4963, 0.5882], ["C", 0.4987, 0.8295, 0.5884], ["C", 0.4989, 0.3324, 0.5885], ["C", 0.6647, 0.6633, 0.5899], ["C", 0.8329, 0.997, 0.5888], ["C", 0.6646, 0.1641, 0.589], ["C", 0.8326, 0.4996, 0.5891], ["C", 0.9979, 0.8289, 0.5891], ["C", 0.997, 0.3317, 0.5875], ["Si", 0.1663, 0.6668, 0.5475], ["Si", 0.3331, 0.9994, 0.5471], ["Si", 0.1665, 0.1659, 0.5469], ["Si", 0.3329, 0.4996, 0.5468], ["Si", 0.4998, 0.8326, 0.547], ["Si", 0.4999, 0.3333, 0.547], ["Si", 0.6665, 0.666, 0.5477], ["Si", 0.8332, 0.9993, 0.5471], ["Si", 0.6661, 0.1663, 0.5471], ["Si", 0.8333, 0.5003, 0.5474], ["Si", 0.9994, 0.8321, 0.5473], ["Si", 0.9993, 0.3333, 0.5466], ["C", 0.1667, 0.5, 0.5331], ["C", 0.3333, 0.8333, 0.5331], ["C", 0.1667, 1.0, 0.5331], ["C", 0.3333, 0.3333, 0.5331], ["C", 0.5, 0.6667, 0.5331], ["C", 0.5, 0.1667, 0.5331], ["C", 0.6667, 0.5, 0.5331], ["C", 0.8333, 0.8333, 0.5331], ["C", 0.6667, 1.0, 0.5331], ["C", 0.8333, 0.3333, 0.5331], ["C", 0.0, 0.6667, 0.5331], ["C", 0.0, 0.1667, 0.5331], ["Si", 0.1667, 0.5, 0.4915], ["Si", 0.3333, 0.8333, 0.4915], ["Si", 0.1667, 1.0, 0.4915], ["Si", 0.3333, 0.3333, 0.4915], ["Si", 0.5, 0.6667, 0.4915], ["Si", 0.5, 0.1667, 0.4915], ["Si", 0.6667, 0.5, 0.4915], ["Si", 0.8333, 0.8333, 0.4915], ["Si", 0.6667, 1.0, 0.4915], ["Si", 0.8333, 0.3333, 0.4915], ["Si", 0.0, 0.6667, 0.4915], ["Si", 0.0, 0.1667, 0.4915], ["C", 0.1667, 0.6667, 0.4776], ["C", 0.3333, 0.0, 0.4776], ["C", 0.1667, 0.1667, 0.4776], ["C", 0.3333, 0.5, 0.4776], ["C", 0.5, 0.8333, 0.4776], ["C", 0.5, 0.3333, 0.4776], ["C", 0.6667, 0.6667, 0.4776], ["C", 0.8333, 0.0, 0.4776], ["C", 0.6667, 0.1667, 0.4776], ["C", 0.8333, 0.5, 0.4776], ["C", 0.0, 0.8333, 0.4776], ["C", 0.0, 0.3333, 0.4776], ["Si", 0.1667, 0.6667, 0.4362], ["Si", 0.3333, 0.0, 0.4362], ["Si", 0.1667, 0.1667, 0.4362], ["Si", 0.3333, 0.5, 0.4362], ["Si", 0.5, 0.8333, 0.4362], ["Si", 0.5, 0.3333, 0.4362], ["Si", 0.6667, 0.6667, 0.4362], ["Si", 0.8333, 0.0, 0.4362], ["Si", 0.6667, 0.1667, 0.4362], ["Si", 0.8333, 0.5, 0.4362], ["Si", 0.0, 0.8333, 0.4362], ["Si", 0.0, 0.3333, 0.4362], ["C", 1.0, 0.5, 0.4225], ["C", 0.1667, 0.8333, 0.4225], ["C", 0.0, 0.0, 0.4225], ["C", 0.1667, 0.3333, 0.4225], ["C", 0.3333, 0.6667, 0.4225], ["C", 0.3333, 0.1667, 0.4225], ["C", 0.5, 0.5, 0.4225], ["C", 0.6667, 0.8333, 0.4225], ["C", 0.5, 1.0, 0.4225], ["C", 0.6667, 0.3333, 0.4225], ["C", 0.8333, 0.6667, 0.4225], ["C", 0.8333, 0.1667, 0.4225], ["Si", 1.0, 0.5, 0.3809], ["Si", 0.1667, 0.8333, 0.3809], ["Si", 0.0, 0.0, 0.3809], ["Si", 0.1667, 0.3333, 0.3809], ["Si", 0.3333, 0.6667, 0.3809], ["Si", 0.3333, 0.1667, 0.3809], ["Si", 0.5, 0.5, 0.3809], ["Si", 0.6667, 0.8333, 0.3809], ["Si", 0.5, 1.0, 0.3809], ["Si", 0.6667, 0.3333, 0.3809], ["Si", 0.8333, 0.6667, 0.3809], ["Si", 0.8333, 0.1667, 0.3809], ["C", 0.1667, 0.6667, 0.367], ["C", 0.3333, 0.0, 0.367], ["C", 0.1667, 0.1667, 0.367], ["C", 0.3333, 0.5, 0.367], ["C", 0.5, 0.8333, 0.367], ["C", 0.5, 0.3333, 0.367], ["C", 0.6667, 0.6667, 0.367], ["C", 0.8333, 0.0, 0.367], ["C", 0.6667, 0.1667, 0.367], ["C", 0.8333, 0.5, 0.367], ["C", 0.0, 0.8333, 0.367], ["C", 0.0, 0.3333, 0.367], ["H", 0.1667, 0.6667, 0.3435], ["H", 0.3333, 0.0, 0.3435], ["H", 0.1667, 0.1667, 0.3435], ["H", 0.3333, 0.5, 0.3435], ["H", 0.5, 0.8333, 0.3435], ["H", 0.5, 0.3333, 0.3435], ["H", 0.6667, 0.6667, 0.3435], ["H", 0.8333, 0.0, 0.3435], ["H", 0.6667, 0.1667, 0.3435], ["H", 0.8333, 0.5, 0.3435], ["H", 0.0, 0.8333, 0.3435], ["H", 0.0, 0.3333, 0.3435], ["Si", 0.0052, 0.506, 0.0006], ["Si", 0.1719, 0.8391, 0.9976], ["Si", 0.0012, 0.0033, 0.0006], ["Si", 0.1646, 0.3334, 0.0001], ["Si", 0.3354, 0.6706, 0.9987], ["Si", 0.3317, 0.1739, 0.9979], ["Si", 0.5026, 0.5048, 0.0068], ["Si", 0.6767, 0.8482, 0.9975], ["Si", 0.5044, 0.0089, 0.0002], ["Si", 0.6752, 0.3379, 0.0002], ["Si", 0.8381, 0.6669, 0.9987], ["Si", 0.8354, 0.1732, 0.0025], ["C", 0.1714, 0.6735, 0.0135], ["C", 0.3355, 0.0068, 0.0123], ["C", 0.1667, 0.1691, 0.0142], ["C", 0.334, 0.5017, 0.0137], ["C", 0.5047, 0.8386, 0.0118], ["C", 0.505, 0.3374, 0.0125], ["C", 0.671, 0.6745, 0.0117], ["C", 0.837, 0.0055, 0.0147], ["C", 0.6681, 0.1717, 0.0158], ["C", 0.8366, 0.503, 0.0144], ["C", 0.0027, 0.8356, 0.0126], ["C", 0.0032, 0.3388, 0.0147], ["Si", 0.1676, 0.6686, 0.0549], ["Si", 0.333, 0.0007, 0.0545], ["Si", 0.1661, 0.1665, 0.0553], ["Si", 0.3328, 0.5001, 0.0559], ["Si", 0.501, 0.8347, 0.0544], ["Si", 0.5006, 0.333, 0.0555], ["Si", 0.668, 0.669, 0.0553], ["Si", 0.8337, 0.0008, 0.0557], ["Si", 0.6668, 0.1676, 0.0562], ["Si", 0.8342, 0.5003, 0.0555], ["Si", 0.0012, 0.8335, 0.0546], ["Si", 0.0005, 0.3341, 0.0557], ["C", 0.1667, 0.5, 0.069], ["C", 0.3333, 0.8333, 0.069], ["C", 0.1667, 1.0, 0.069], ["C", 0.3333, 0.3333, 0.069], ["C", 0.5, 0.6667, 0.069], ["C", 0.5, 0.1667, 0.069], ["C", 0.6667, 0.5, 0.069], ["C", 0.8333, 0.8333, 0.069], ["C", 0.6667, 1.0, 0.069], ["C", 0.8333, 0.3333, 0.069], ["C", 0.0, 0.6667, 0.069], ["C", 0.0, 0.1667, 0.069], ["Si", 0.1667, 0.5, 0.1106], ["Si", 0.3333, 0.8333, 0.1106], ["Si", 0.1667, 1.0, 0.1106], ["Si", 0.3333, 0.3333, 0.1106], ["Si", 0.5, 0.6667, 0.1106], ["Si", 0.5, 0.1667, 0.1106], ["Si", 0.6667, 0.5, 0.1106], ["Si", 0.8333, 0.8333, 0.1106], ["Si", 0.6667, 1.0, 0.1106], ["Si", 0.8333, 0.3333, 0.1106], ["Si", 0.0, 0.6667, 0.1106], ["Si", 0.0, 0.1667, 0.1106], ["C", 0.1667, 0.6667, 0.1245], ["C", 0.3333, 0.0, 0.1245], ["C", 0.1667, 0.1667, 0.1245], ["C", 0.3333, 0.5, 0.1245], ["C", 0.5, 0.8333, 0.1245], ["C", 0.5, 0.3333, 0.1245], ["C", 0.6667, 0.6667, 0.1245], ["C", 0.8333, 0.0, 0.1245], ["C", 0.6667, 0.1667, 0.1245], ["C", 0.8333, 0.5, 0.1245], ["C", 0.0, 0.8333, 0.1245], ["C", 0.0, 0.3333, 0.1245], ["Si", 0.1667, 0.6667, 0.166], ["Si", 0.3333, 0.0, 0.166], ["Si", 0.1667, 0.1667, 0.166], ["Si", 0.3333, 0.5, 0.166], ["Si", 0.5, 0.8333, 0.166], ["Si", 0.5, 0.3333, 0.166], ["Si", 0.6667, 0.6667, 0.166], ["Si", 0.8333, 0.0, 0.166], ["Si", 0.6667, 0.1667, 0.166], ["Si", 0.8333, 0.5, 0.166], ["Si", 0.0, 0.8333, 0.166], ["Si", 0.0, 0.3333, 0.166], ["C", 1.0, 0.5, 0.1797], ["C", 0.1667, 0.8333, 0.1797], ["C", 0.0, 0.0, 0.1797], ["C", 0.1667, 0.3333, 0.1797], ["C", 0.3333, 0.6667, 0.1797], ["C", 0.3333, 0.1667, 0.1797], ["C", 0.5, 0.5, 0.1797], ["C", 0.6667, 0.8333, 0.1797], ["C", 0.5, 1.0, 0.1797], ["C", 0.6667, 0.3333, 0.1797], ["C", 0.8333, 0.6667, 0.1797], ["C", 0.8333, 0.1667, 0.1797], ["Si", 1.0, 0.5, 0.2213], ["Si", 0.1667, 0.8333, 0.2213], ["Si", 0.0, 0.0, 0.2213], ["Si", 0.1667, 0.3333, 0.2213], ["Si", 0.3333, 0.6667, 0.2213], ["Si", 0.3333, 0.1667, 0.2213], ["Si", 0.5, 0.5, 0.2213], ["Si", 0.6667, 0.8333, 0.2213], ["Si", 0.5, 1.0, 0.2213], ["Si", 0.6667, 0.3333, 0.2213], ["Si", 0.8333, 0.6667, 0.2213], ["Si", 0.8333, 0.1667, 0.2213], ["C", 0.1667, 0.6667, 0.2352], ["C", 0.3333, 0.0, 0.2352], ["C", 0.1667, 0.1667, 0.2352], ["C", 0.3333, 0.5, 0.2352], ["C", 0.5, 0.8333, 0.2352], ["C", 0.5, 0.3333, 0.2352], ["C", 0.6667, 0.6667, 0.2352], ["C", 0.8333, 0.0, 0.2352], ["C", 0.6667, 0.1667, 0.2352], ["C", 0.8333, 0.5, 0.2352], ["C", 0.0, 0.8333, 0.2352], ["C", 0.0, 0.3333, 0.2352], ["H", 0.1667, 0.6667, 0.2587], ["H", 0.3333, 0.0, 0.2587], ["H", 0.1667, 0.1667, 0.2587], ["H", 0.3333, 0.5, 0.2587], ["H", 0.5, 0.8333, 0.2587], ["H", 0.5, 0.3333, 0.2587], ["H", 0.6667, 0.6667, 0.2587], ["H", 0.8333, 0.0, 0.2587], ["H", 0.6667, 0.1667, 0.2587], ["H", 0.8333, 0.5, 0.2587], ["H", 0.0, 0.8333, 0.2587], ["H", 0.0, 0.3333, 0.2587], ["O", 0.6981, 0.1706, 0.9165], ["O", 0.7438, 0.4014, 0.6935], ["O", 0.4996, 0.5883, 0.7434], ["Si", 0.8719, 0.4095, 0.7862], ["Sc", 0.0997, 0.6205, 0.8753], ["Si", 0.192, 0.8829, 0.9261], ["O", 0.919, 0.3429, 0.7579], ["O", 0.8761, 0.0565, 0.7419], ["Sc", 0.3592, 0.9513, 0.7289], ["O", 0.9937, 0.4876, 0.639], ["O", 0.1826, 0.2614, 0.7461], ["O", 0.0469, 0.944, 0.8637], ["Sc", 0.2689, 0.192, 0.7143], ["Sc", 0.402, 0.5799, 0.7796], ["O", 0.8362, 0.5417, 0.7799], ["O", 0.3242, 0.6501, 0.964], ["O", 0.3202, 0.8156, 0.6894], ["Sc", 0.2357, 0.029, 0.8412], ["O", 0.2624, 0.4091, 0.802], ["O", 0.2759, 0.6341, 0.9009], ["O", 0.2454, 0.3832, 0.9085], ["O", 0.1703, 0.0166, 0.9188], ["O", 0.4792, 0.4848, 0.6391], ["O", 0.7128, 0.8798, 0.9622], ["Sc", 0.6414, 0.4897, 0.663], ["O", 0.0172, 0.6797, 0.7015], ["O", 0.2391, 0.8231, 0.859], ["Sc", 0.1739, 0.1894, 0.9339], ["Sc", 0.9906, 0.1452, 0.6643], ["Sc", 0.8366, 0.6009, 0.7302], ["O", 0.6712, 0.3402, 0.6386], ["O", 0.0029, 0.9914, 0.6384], ["O", 0.5199, 0.1132, 0.7006], ["Si", 0.8578, 0.9557, 0.9396], ["O", 0.1566, 0.3354, 0.9645], ["O", 0.817, 0.1743, 0.9671], ["Sc", 0.7567, 0.6197, 0.8159], ["Sc", 0.4956, 0.8118, 0.6629], ["Sc", 0.2819, 0.4692, 0.6659], ["O", 0.225, 0.744, 0.7406], ["O", 0.6892, 0.3259, 0.9636], ["O", 0.9943, 0.0057, 0.9643], ["Sc", 0.8981, 0.7735, 0.8835], ["Si", 0.5028, 0.9252, 0.7935], ["Sc", 0.8754, 0.5354, 0.9343], ["O", 0.9354, 0.1112, 0.9216], ["O", 0.9822, 0.1539, 0.7986], ["O", 0.7509, 0.5202, 0.899], ["O", 0.8346, 0.6475, 0.9639], ["O", 0.1491, 0.4626, 0.8611], ["O", 0.1725, 0.2798, 0.69], ["O", 0.6905, 0.6112, 0.7019], ["O", 0.6648, 0.9759, 0.8088], ["Si", 0.1751, 0.6827, 0.7072], ["Si", 0.5892, 0.2846, 0.7093], ["O", 0.9014, 0.606, 0.8532], ["O", 0.4194, 0.7543, 0.8011], ["Sc", 0.6315, 0.1232, 0.8414], ["O", 0.6571, 0.8332, 0.6391], ["O", 0.863, 0.793, 0.7412], ["O", 0.8256, 0.8324, 0.9161], ["O", 0.2097, 0.9961, 0.6948], ["Si", 0.2873, 0.5071, 0.8831], ["Si", 0.6772, 0.1703, 0.9505], ["O", 0.444, 0.0916, 0.8648], ["Sc", 0.5105, 0.1929, 0.7764], ["Si", 0.8407, 0.9136, 0.7231], ["Si", 0.5747, 0.6607, 0.713], ["Sc", 0.0131, 0.8431, 0.6687], ["O", 0.3416, 0.1626, 0.6382], ["O", 0.7227, 0.2558, 0.7976], ["O", 0.8962, 0.1568, 0.8541], ["O", 0.6273, 0.3306, 0.7435], ["O", 0.3344, 0.6537, 0.6386], ["Sc", 0.9527, 0.0107, 0.8345], ["Si", 0.7538, 0.4588, 0.8665], ["O", 0.4319, 0.5638, 0.8629], ["O", 0.3287, 0.1015, 0.7504], ["O", 0.8397, 0.1683, 0.6377], ["O", 0.5289, 0.0383, 0.9647], ["Sc", 0.052, 0.3199, 0.7232], ["O", 0.9854, 0.4484, 0.9088], ["O", 0.9065, 0.2371, 0.6919], ["O", 0.4716, 0.3272, 0.6961], ["O", 0.1823, 0.8452, 0.9616], ["O", 0.9341, 0.96, 0.6928], ["O", 0.0512, 0.732, 0.9109], ["O", 0.5291, 0.9902, 0.7603], ["O", 0.4068, 0.2573, 0.8016], ["Sc", 0.1965, 0.1817, 0.7849], ["O", 0.4583, 0.6286, 0.6875], ["O", 0.3226, 0.1981, 0.9636], ["O", 0.5596, 0.6023, 0.8081], ["O", 0.8299, 0.6641, 0.6415], ["O", 0.1668, 0.85, 0.6399], ["Sc", 0.5653, 0.7598, 0.8389], ["O", 0.6659, 0.8386, 0.7143], ["Si", 0.3911, 0.9267, 0.8768], ["Sc", 0.0692, 0.3295, 0.8267], ["Sc", 0.4071, 0.3915, 0.8321], ["O", 0.7593, 0.3107, 0.8644], ["O", 0.4917, 0.9786, 0.6387], ["Sc", 0.1713, 0.5047, 0.9381], ["O", 0.3447, 0.9097, 0.9116], ["O", 0.1591, 0.5236, 0.7017], ["O", 0.1486, 0.32, 0.6365], ["O", 0.0095, 0.5088, 0.9649], ["O", 0.5275, 0.9065, 0.8644], ["O", 0.1035, 0.9906, 0.8072], ["O", 0.9913, 0.4508, 0.8114], ["Sc", 0.8821, 0.2365, 0.894], ["Sc", 0.8417, 0.3334, 0.6625], ["O", 0.4499, 0.0242, 0.8108], ["Sc", 0.3522, 0.0197, 0.663], ["Sc", 0.8134, 0.1247, 0.7751], ["O", 0.2164, 0.2216, 0.8437], ["O", 0.6321, 0.4516, 0.8434], ["O", 0.7736, 0.7932, 0.8424]]}, "structure_after_r2scan": {"lattice_angstrom": [[9.228, 5.328, 0.0], [-9.228, 5.328, 0.0], [0.0, 0.0, 45.511]], "sites_fractional": [["Si", 0.9968, 0.4958, 0.6029], ["Si", 0.164, 0.8328, 0.6031], ["Si", 0.9982, 0.9952, 0.6018], ["Si", 0.1595, 0.3268, 0.6005], ["Si", 0.3295, 0.6611, 0.602], ["Si", 0.3323, 0.1642, 0.6024], ["Si", 0.4925, 0.4943, 0.6025], ["Si", 0.6633, 0.8303, 0.6032], ["Si", 0.4962, 0.9935, 0.6022], ["Si", 0.664, 0.3311, 0.6018], ["Si", 0.8296, 0.6629, 0.6039], ["Si", 0.8315, 0.1634, 0.6014], ["C", 0.164, 0.665, 0.5897], ["C", 0.3313, 0.9967, 0.5885], ["C", 0.1646, 0.1624, 0.5882], ["C", 0.3283, 0.4951, 0.5881], ["C", 0.4968, 0.8285, 0.5883], ["C", 0.4979, 0.3313, 0.5884], ["C", 0.663, 0.6627, 0.5897], ["C", 0.8311, 0.9961, 0.5887], ["C", 0.6631, 0.1628, 0.589], ["C", 0.8313, 0.4984, 0.5888], ["C", 0.9962, 0.8282, 0.5889], ["C", 0.9961, 0.3307, 0.5874], ["Si", 0.1661, 0.6666, 0.5475], ["Si", 0.3328, 0.9992, 0.5471], ["Si", 0.1663, 0.1657, 0.5469], ["Si", 0.3327, 0.4992, 0.5468], ["Si", 0.4993, 0.8324, 0.547], ["Si", 0.4997, 0.3331, 0.547], ["Si", 0.6662, 0.6659, 0.5476], ["Si", 0.8329, 0.9991, 0.5471], ["Si", 0.6658, 0.1659, 0.5471], ["Si", 0.8331, 0.5001, 0.5473], ["Si", 0.9991, 0.8319, 0.5472], ["Si", 0.9991, 0.333, 0.5466], ["C", 0.1667, 0.5, 0.5331], ["C", 0.3333, 0.8333, 0.5331], ["C", 0.1667, 1.0, 0.5331], ["C", 0.3333, 0.3333, 0.5331], ["C", 0.5, 0.6667, 0.5331], ["C", 0.5, 0.1667, 0.5331], ["C", 0.6667, 0.5, 0.5331], ["C", 0.8333, 0.8333, 0.5331], ["C", 0.6667, 1.0, 0.5331], ["C", 0.8333, 0.3333, 0.5331], ["C", 0.0, 0.6667, 0.5331], ["C", 0.0, 0.1667, 0.5331], ["Si", 0.1667, 0.5, 0.4915], ["Si", 0.3333, 0.8333, 0.4915], ["Si", 0.1667, 1.0, 0.4915], ["Si", 0.3333, 0.3333, 0.4915], ["Si", 0.5, 0.6667, 0.4915], ["Si", 0.5, 0.1667, 0.4915], ["Si", 0.6667, 0.5, 0.4915], ["Si", 0.8333, 0.8333, 0.4915], ["Si", 0.6667, 1.0, 0.4915], ["Si", 0.8333, 0.3333, 0.4915], ["Si", 0.0, 0.6667, 0.4915], ["Si", 0.0, 0.1667, 0.4915], ["C", 0.1667, 0.6667, 0.4776], ["C", 0.3333, 0.0, 0.4776], ["C", 0.1667, 0.1667, 0.4776], ["C", 0.3333, 0.5, 0.4776], ["C", 0.5, 0.8333, 0.4776], ["C", 0.5, 0.3333, 0.4776], ["C", 0.6667, 0.6667, 0.4776], ["C", 0.8333, 0.0, 0.4776], ["C", 0.6667, 0.1667, 0.4776], ["C", 0.8333, 0.5, 0.4776], ["C", 0.0, 0.8333, 0.4776], ["C", 0.0, 0.3333, 0.4776], ["Si", 0.1667, 0.6667, 0.4362], ["Si", 0.3333, 0.0, 0.4362], ["Si", 0.1667, 0.1667, 0.4362], ["Si", 0.3333, 0.5, 0.4362], ["Si", 0.5, 0.8333, 0.4362], ["Si", 0.5, 0.3333, 0.4362], ["Si", 0.6667, 0.6667, 0.4362], ["Si", 0.8333, 0.0, 0.4362], ["Si", 0.6667, 0.1667, 0.4362], ["Si", 0.8333, 0.5, 0.4362], ["Si", 0.0, 0.8333, 0.4362], ["Si", 0.0, 0.3333, 0.4362], ["C", 1.0, 0.5, 0.4225], ["C", 0.1667, 0.8333, 0.4225], ["C", 0.0, 0.0, 0.4225], ["C", 0.1667, 0.3333, 0.4225], ["C", 0.3333, 0.6667, 0.4225], ["C", 0.3333, 0.1667, 0.4225], ["C", 0.5, 0.5, 0.4225], ["C", 0.6667, 0.8333, 0.4225], ["C", 0.5, 1.0, 0.4225], ["C", 0.6667, 0.3333, 0.4225], ["C", 0.8333, 0.6667, 0.4225], ["C", 0.8333, 0.1667, 0.4225], ["Si", 1.0, 0.5, 0.3809], ["Si", 0.1667, 0.8333, 0.3809], ["Si", 0.0, 0.0, 0.3809], ["Si", 0.1667, 0.3333, 0.3809], ["Si", 0.3333, 0.6667, 0.3809], ["Si", 0.3333, 0.1667, 0.3809], ["Si", 0.5, 0.5, 0.3809], ["Si", 0.6667, 0.8333, 0.3809], ["Si", 0.5, 1.0, 0.3809], ["Si", 0.6667, 0.3333, 0.3809], ["Si", 0.8333, 0.6667, 0.3809], ["Si", 0.8333, 0.1667, 0.3809], ["C", 0.1667, 0.6667, 0.367], ["C", 0.3333, 0.0, 0.367], ["C", 0.1667, 0.1667, 0.367], ["C", 0.3333, 0.5, 0.367], ["C", 0.5, 0.8333, 0.367], ["C", 0.5, 0.3333, 0.367], ["C", 0.6667, 0.6667, 0.367], ["C", 0.8333, 0.0, 0.367], ["C", 0.6667, 0.1667, 0.367], ["C", 0.8333, 0.5, 0.367], ["C", 0.0, 0.8333, 0.367], ["C", 0.0, 0.3333, 0.367], ["H", 0.1667, 0.6667, 0.3435], ["H", 0.3333, 0.0, 0.3435], ["H", 0.1667, 0.1667, 0.3435], ["H", 0.3333, 0.5, 0.3435], ["H", 0.5, 0.8333, 0.3435], ["H", 0.5, 0.3333, 0.3435], ["H", 0.6667, 0.6667, 0.3435], ["H", 0.8333, 0.0, 0.3435], ["H", 0.6667, 0.1667, 0.3435], ["H", 0.8333, 0.5, 0.3435], ["H", 0.0, 0.8333, 0.3435], ["H", 0.0, 0.3333, 0.3435], ["Si", 0.0054, 0.5046, 0.0005], ["Si", 0.1718, 0.8379, 0.9978], ["Si", 0.0011, 0.0017, 0.0005], ["Si", 0.1647, 0.3321, 0.0001], ["Si", 0.3357, 0.6692, 0.9986], ["Si", 0.3318, 0.1721, 0.9979], ["Si", 0.5024, 0.5036, 0.0064], ["Si", 0.6763, 0.8462, 0.9974], ["Si", 0.5039, 0.0071, 0.9999], ["Si", 0.6744, 0.3363, 0.0002], ["Si", 0.838, 0.6656, 0.9984], ["Si", 0.8351, 0.1716, 0.0023], ["C", 0.1714, 0.6724, 0.0134], ["C", 0.3355, 0.0054, 0.0123], ["C", 0.1668, 0.1678, 0.014], ["C", 0.3342, 0.5008, 0.0138], ["C", 0.5045, 0.8375, 0.0116], ["C", 0.5046, 0.3363, 0.0125], ["C", 0.671, 0.6732, 0.0115], ["C", 0.8371, 0.0046, 0.0145], ["C", 0.6679, 0.1702, 0.0156], ["C", 0.8367, 0.5019, 0.0141], ["C", 0.0027, 0.8345, 0.0125], ["C", 0.0029, 0.3373, 0.0145], ["Si", 0.1676, 0.6684, 0.0548], ["Si", 0.333, 0.0005, 0.0544], ["Si", 0.166, 0.1661, 0.0552], ["Si", 0.3327, 0.4998, 0.0558], ["Si", 0.501, 0.8344, 0.0543], ["Si", 0.5006, 0.3328, 0.0555], ["Si", 0.6678, 0.6685, 0.0552], ["Si", 0.8337, 0.0007, 0.0555], ["Si", 0.6668, 0.1674, 0.056], ["Si", 0.8343, 0.5001, 0.0553], ["Si", 0.001, 0.8331, 0.0545], ["Si", 0.0003, 0.3337, 0.0555], ["C", 0.1667, 0.5, 0.069], ["C", 0.3333, 0.8333, 0.069], ["C", 0.1667, 1.0, 0.069], ["C", 0.3333, 0.3333, 0.069], ["C", 0.5, 0.6667, 0.069], ["C", 0.5, 0.1667, 0.069], ["C", 0.6667, 0.5, 0.069], ["C", 0.8333, 0.8333, 0.069], ["C", 0.6667, 1.0, 0.069], ["C", 0.8333, 0.3333, 0.069], ["C", 0.0, 0.6667, 0.069], ["C", 0.0, 0.1667, 0.069], ["Si", 0.1667, 0.5, 0.1106], ["Si", 0.3333, 0.8333, 0.1106], ["Si", 0.1667, 1.0, 0.1106], ["Si", 0.3333, 0.3333, 0.1106], ["Si", 0.5, 0.6667, 0.1106], ["Si", 0.5, 0.1667, 0.1106], ["Si", 0.6667, 0.5, 0.1106], ["Si", 0.8333, 0.8333, 0.1106], ["Si", 0.6667, 1.0, 0.1106], ["Si", 0.8333, 0.3333, 0.1106], ["Si", 0.0, 0.6667, 0.1106], ["Si", 0.0, 0.1667, 0.1106], ["C", 0.1667, 0.6667, 0.1245], ["C", 0.3333, 0.0, 0.1245], ["C", 0.1667, 0.1667, 0.1245], ["C", 0.3333, 0.5, 0.1245], ["C", 0.5, 0.8333, 0.1245], ["C", 0.5, 0.3333, 0.1245], ["C", 0.6667, 0.6667, 0.1245], ["C", 0.8333, 0.0, 0.1245], ["C", 0.6667, 0.1667, 0.1245], ["C", 0.8333, 0.5, 0.1245], ["C", 0.0, 0.8333, 0.1245], ["C", 0.0, 0.3333, 0.1245], ["Si", 0.1667, 0.6667, 0.166], ["Si", 0.3333, 0.0, 0.166], ["Si", 0.1667, 0.1667, 0.166], ["Si", 0.3333, 0.5, 0.166], ["Si", 0.5, 0.8333, 0.166], ["Si", 0.5, 0.3333, 0.166], ["Si", 0.6667, 0.6667, 0.166], ["Si", 0.8333, 0.0, 0.166], ["Si", 0.6667, 0.1667, 0.166], ["Si", 0.8333, 0.5, 0.166], ["Si", 0.0, 0.8333, 0.166], ["Si", 0.0, 0.3333, 0.166], ["C", 1.0, 0.5, 0.1797], ["C", 0.1667, 0.8333, 0.1797], ["C", 0.0, 0.0, 0.1797], ["C", 0.1667, 0.3333, 0.1797], ["C", 0.3333, 0.6667, 0.1797], ["C", 0.3333, 0.1667, 0.1797], ["C", 0.5, 0.5, 0.1797], ["C", 0.6667, 0.8333, 0.1797], ["C", 0.5, 1.0, 0.1797], ["C", 0.6667, 0.3333, 0.1797], ["C", 0.8333, 0.6667, 0.1797], ["C", 0.8333, 0.1667, 0.1797], ["Si", 1.0, 0.5, 0.2213], ["Si", 0.1667, 0.8333, 0.2213], ["Si", 0.0, 0.0, 0.2213], ["Si", 0.1667, 0.3333, 0.2213], ["Si", 0.3333, 0.6667, 0.2213], ["Si", 0.3333, 0.1667, 0.2213], ["Si", 0.5, 0.5, 0.2213], ["Si", 0.6667, 0.8333, 0.2213], ["Si", 0.5, 1.0, 0.2213], ["Si", 0.6667, 0.3333, 0.2213], ["Si", 0.8333, 0.6667, 0.2213], ["Si", 0.8333, 0.1667, 0.2213], ["C", 0.1667, 0.6667, 0.2352], ["C", 0.3333, 0.0, 0.2352], ["C", 0.1667, 0.1667, 0.2352], ["C", 0.3333, 0.5, 0.2352], ["C", 0.5, 0.8333, 0.2352], ["C", 0.5, 0.3333, 0.2352], ["C", 0.6667, 0.6667, 0.2352], ["C", 0.8333, 0.0, 0.2352], ["C", 0.6667, 0.1667, 0.2352], ["C", 0.8333, 0.5, 0.2352], ["C", 0.0, 0.8333, 0.2352], ["C", 0.0, 0.3333, 0.2352], ["H", 0.1667, 0.6667, 0.2587], ["H", 0.3333, 0.0, 0.2587], ["H", 0.1667, 0.1667, 0.2587], ["H", 0.3333, 0.5, 0.2587], ["H", 0.5, 0.8333, 0.2587], ["H", 0.5, 0.3333, 0.2587], ["H", 0.6667, 0.6667, 0.2587], ["H", 0.8333, 0.0, 0.2587], ["H", 0.6667, 0.1667, 0.2587], ["H", 0.8333, 0.5, 0.2587], ["H", 0.0, 0.8333, 0.2587], ["H", 0.0, 0.3333, 0.2587], ["O", 0.697, 0.1687, 0.9164], ["O", 0.7377, 0.3944, 0.6939], ["O", 0.4927, 0.5812, 0.7435], ["Si", 0.866, 0.4003, 0.7866], ["Sc", 0.1017, 0.6161, 0.8758], ["Si", 0.1909, 0.8785, 0.9264], ["O", 0.9126, 0.3347, 0.758], ["O", 0.8742, 0.0507, 0.7424], ["Sc", 0.3406, 0.9435, 0.7288], ["O", 0.9902, 0.4847, 0.6386], ["O", 0.1788, 0.2609, 0.7465], ["O", 0.0526, 0.9268, 0.8633], ["Sc", 0.2632, 0.1899, 0.7144], ["Sc", 0.4039, 0.5699, 0.781], ["O", 0.8306, 0.5325, 0.7806], ["O", 0.3256, 0.6474, 0.9639], ["O", 0.3111, 0.8095, 0.6887], ["Sc", 0.2417, 0.0169, 0.8406], ["O", 0.2648, 0.3989, 0.8035], ["O", 0.2779, 0.63, 0.9014], ["O", 0.2447, 0.3774, 0.9082], ["O", 0.1683, 0.0111, 0.9184], ["O", 0.4792, 0.4835, 0.6389], ["O", 0.7126, 0.8765, 0.962], ["Sc", 0.6384, 0.4856, 0.6628], ["O", 0.0065, 0.6725, 0.6983], ["O", 0.2458, 0.8167, 0.8593], ["Sc", 0.1748, 0.1848, 0.9343], ["Sc", 0.9872, 0.1426, 0.6641], ["Sc", 0.835, 0.5973, 0.7292], ["O", 0.67, 0.339, 0.6383], ["O", 0.9989, 0.9894, 0.638], ["O", 0.511, 0.1055, 0.7011], ["Si", 0.8576, 0.9515, 0.9397], ["O", 0.1571, 0.3317, 0.9644], ["O", 0.816, 0.1721, 0.9668], ["Sc", 0.7587, 0.6136, 0.8166], ["Sc", 0.492, 0.81, 0.6628], ["Sc", 0.2789, 0.4666, 0.6656], ["O", 0.2018, 0.7364, 0.739], ["O", 0.6883, 0.3241, 0.9633], ["O", 0.9947, 0.0024, 0.9641], ["Sc", 0.8985, 0.7652, 0.8841], ["Si", 0.4942, 0.9144, 0.7938], ["Sc", 0.8743, 0.5297, 0.935], ["O", 0.9346, 0.1065, 0.9217], ["O", 0.9859, 0.1471, 0.7995], ["O", 0.7524, 0.5135, 0.8992], ["O", 0.8351, 0.6466, 0.9634], ["O", 0.1552, 0.464, 0.8607], ["O", 0.1684, 0.2774, 0.6901], ["O", 0.6845, 0.6045, 0.7021], ["O", 0.6591, 0.969, 0.8081], ["Si", 0.1637, 0.6769, 0.7054], ["Si", 0.5826, 0.2775, 0.7095], ["O", 0.9029, 0.5974, 0.8536], ["O", 0.4164, 0.7438, 0.8018], ["Sc", 0.6273, 0.116, 0.8413], ["O", 0.6529, 0.832, 0.6389], ["O", 0.863, 0.7881, 0.7407], ["O", 0.8258, 0.8295, 0.9159], ["O", 0.2059, 0.9933, 0.6954], ["Si", 0.2898, 0.504, 0.8835], ["Si", 0.6761, 0.1683, 0.9505], ["O", 0.4475, 0.0859, 0.8656], ["Sc", 0.505, 0.1821, 0.7764], ["Si", 0.8389, 0.9089, 0.7232], ["Si", 0.57, 0.6556, 0.7133], ["Sc", 0.0041, 0.837, 0.6674], ["O", 0.3391, 0.1606, 0.6379], ["O", 0.7171, 0.246, 0.7978], ["O", 0.907, 0.155, 0.8549], ["O", 0.6178, 0.3201, 0.7438], ["O", 0.333, 0.6511, 0.6384], ["Sc", 0.9675, 0.0109, 0.8363], ["Si", 0.7556, 0.4508, 0.8669], ["O", 0.4342, 0.5589, 0.8633], ["O", 0.3181, 0.099, 0.7513], ["O", 0.8382, 0.168, 0.6374], ["O", 0.5279, 0.0361, 0.9644], ["Sc", 0.0477, 0.3176, 0.723], ["O", 0.9866, 0.4445, 0.9086], ["O", 0.9027, 0.2328, 0.6918], ["O", 0.4658, 0.3204, 0.6959], ["O", 0.1816, 0.8426, 0.9618], ["O", 0.9296, 0.9563, 0.6926], ["O", 0.0521, 0.7267, 0.9112], ["O", 0.5066, 0.9752, 0.7607], ["O", 0.408, 0.2506, 0.8024], ["Sc", 0.1986, 0.1752, 0.7843], ["O", 0.4549, 0.6256, 0.6875], ["O", 0.3241, 0.1942, 0.9634], ["O", 0.5635, 0.5974, 0.8087], ["O", 0.8259, 0.6615, 0.641], ["O", 0.1628, 0.8489, 0.6395], ["Sc", 0.5692, 0.7544, 0.8394], ["O", 0.6637, 0.8328, 0.7151], ["Si", 0.395, 0.9211, 0.8778], ["Sc", 0.07, 0.3251, 0.8271], ["Sc", 0.406, 0.3789, 0.8338], ["O", 0.7612, 0.3028, 0.8641], ["O", 0.4865, 0.976, 0.6386], ["Sc", 0.1726, 0.5008, 0.9386], ["O", 0.3441, 0.9047, 0.9122], ["O", 0.1502, 0.5189, 0.7002], ["O", 0.1466, 0.3181, 0.6364], ["O", 0.0104, 0.506, 0.9647], ["O", 0.5311, 0.902, 0.865], ["O", 0.1092, 0.9856, 0.8072], ["O", 0.9868, 0.4394, 0.8113], ["Sc", 0.8834, 0.2324, 0.8944], ["Sc", 0.8399, 0.3319, 0.6624], ["O", 0.4425, 0.013, 0.8118], ["Sc", 0.3477, 0.0182, 0.6629], ["Sc", 0.8177, 0.1194, 0.7764], ["O", 0.2171, 0.2083, 0.8452], ["O", 0.6335, 0.4438, 0.8439], ["O", 0.7776, 0.7899, 0.8426]]}, "definitions": "The barrier for holes is the channel's valence edge less the insulator's, and that for electrons is the insulator's conduction edge less the channel's. By our own rule, the glass's valence edge passes over one filled level for every 20 anions, which in oxides usually puts it 0.2 to 0.7 eV under the highest, and with nitrogen can put it further. Its conduction edge passes over up to as many empty levels that are spread over fewer than ten atoms.", "notes_on_the_results": {"known_limit": "Against 12 measured cases on GaN and SiC, ten of this method's conduction edges were within about 0.8 eV, as often high as low. MgO's was about 3 eV too low, and that of an oxide of Al and Ti 1.5 eV too high. So a change in the barrier for electrons between insulators was no better than predicting none. "}, "run_times": ["r²SCAN and HSE06 on the channel's crystal (8 atoms): 8 s on 16 vCPUs (Intel Xeon).", "melt, quench and vibrations of the glass with PET-MAD, 6 runs (106 atoms): 912 to 1,011 s each on 4 vCPUs (Intel Xeon).", "r²SCAN relaxation of the glass in the DFT code, 6 runs (106 atoms): 208 to 504 s each on 16 vCPUs (AMD EPYC, Intel Xeon).", "levels of the glass in the DFT code, once with HSE06 and twice with dielectric-dependent PBE0, 6 runs (106 atoms): 251 to 939 s each on 16 vCPUs (AMD EPYC, Intel Xeon).", "melt and quench of the insulator on the channel with PET-MAD, 10 runs (286 atoms): 1,022 to 4,413 s each on 16 vCPUs (AMD EPYC, Intel Xeon).", "r²SCAN relaxation of the stack in the DFT code, 10 runs (382 atoms): 162 to 397 s each on 16 vCPUs (AMD EPYC, Intel Xeon)."]}